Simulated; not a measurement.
{"title": "H* + H* → H₂(g), at the two atoms of one dimer (Si–H and Si–H) on Si₀.₂₅Ge₀.₇₅(001)-2×1, strained to the lattice of Si (−3.0%)", "sort": "recombinative desorption", "process": "epitaxy on Si₀.₂₅Ge₀.₇₅ from the vapour, or its doping, pretreatment or contamination", "equation": "H* + H* → H₂(g)", "surface": "Si₀.₂₅Ge₀.₇₅(001)-2×1, strained to the lattice of Si (−3.0%): rows of dimers, eight to a cell. It is clean but for the reacting site. The site is the two atoms of one dimer (Si and Si), which each bear H. In the equation, * marks a group on the surface.", "series": [{"series": "recombinative desorption, as the crystal changes (reaction: H* + H* → H₂(g); face: (001)-2×1; cover of the other sites: none; strain: that of growth on Si; at the two atoms of one dimer (Si–H and Si–H))", "what_changes": "the crystal", "here": "Si₀.₂₅Ge₀.₇₅"}, {"series": "recombinative desorption, as the strain changes (reaction: H* + H* → H₂(g); crystal: Si₀.₂₅Ge₀.₇₅; face: (001)-2×1; cover of the other sites: none; at the two atoms of one dimer (Si–H and Si–H))", "what_changes": "the strain", "here": "that of growth on Si"}, {"series": "recombinative desorption, as the reaction changes (crystal: Si₀.₂₅Ge₀.₇₅; face: (001)-2×1; cover of the other sites: none; site: the two atoms of one dimer; strain: that of growth on Si)", "what_changes": "the reaction", "here": "H* + H* → H₂(g), at the two atoms of one dimer (Si–H and Si–H)"}, {"series": "recombinative desorption, as the cover of the other sites changes (reaction: H* + H* → H₂(g); crystal: Si₀.₂₅Ge₀.₇₅; face: (001)-2×1; strain: that of growth on Si; at the two atoms of one dimer (Si–H and Si–H))", "what_changes": "the cover of the other sites", "here": "none"}, {"series": "recombinative desorption, as the site changes (reaction: H* + H* → H₂(g); crystal: Si₀.₂₅Ge₀.₇₅; face: (001)-2×1; cover of the other sites: none; strain: that of growth on Si)", "what_changes": "the site", "here": "at the two atoms of one dimer (Si–H and Si–H)"}], "method": {"slab": "The slab has 7 atomic layers, and was built, before its strain, at the weighted mean of the r²SCAN+rVV10 lattice constants of Si and Ge. Its atoms are in one fixed random arrangement, apart from the site's, and other arrangements would give other values. Its lowest two layers are held, as is the underside's ending of H. The top's reconstruction and cover were chosen, and weren't tested against others. For this record DFT relaxed all but the 64 held atoms of the slab's 146 (Ge₈₃Si₂₉H₃₄), in a periodic cell of 15.37 by 15.37 Å at 90° (2.36 nm²) that is 25 Å high.", "dft": "Plane-wave PAW DFT in our DFT code, with a cutoff of 510 eV (around which the plane waves fade out), the single k-point (0.25, 0.25), Gaussian smearing of 0.02 eV and a dipole correction. Each gas is one molecule in a box, at the same cutoff. Structures were converged on r²SCAN+rVV10's own forces, to 0.03 eV/Å unless a doubt says otherwise, by our optimiser, in which a learned potential only chooses the next point. Each energy is then a single point with a search for lower electronic states, magnetic ones included. The values in HSE06-D3(BJ), rev-vdW-DF2 and RPBE are such single points on r²SCAN+rVV10's structures, and not those methods' own minima or saddles. RPBE has no dispersion term, so can put a state that dispersion binds, as it does a large adsorbed molecule, far too high.", "search": "Paths were searched with the potential PET-MAD (PET-MAD-S 1.6, learned from r²SCAN without spin), with D3(BJ) added. From 3 choices of reacting atoms it relaxed 96 poses with the bonds half made, tried to climb from 3 of them to saddles, and drove the bonds from 10 other starts, and found 13 paths, repeats included. 2 of the lowest paths were then tried in DFT. The record gives one that runs downhill from the gas if there is one, and otherwise the lowest, preferring those without side reactions. Each saddle has a negative curvature in DFT, and was followed down on both sides. A lower path, or another reaction altogether, may exist.", "zero_point_terms": "They are harmonic, from the vibrations of 8 atoms at and around the reacting bonds, with all the others held. Each is for r²SCAN+rVV10's own states, and needn't suit a method whose value is between others."}, "known_errors": ["This sort of step missed our check against measurements. Against 6 measured barriers to the desorption of H₂ from Si, Ge and diamond, and of HCl and HBr from Ge, with zero-point terms added and the lowest of our mechanisms for each, r²SCAN+rVV10 was off by 0.33 eV on average (15% of their mean size), and too high in 4. On the same structures the error was 0.34 eV (15%) in HSE06-D3(BJ), 0.43 eV (19%) in rev-vdW-DF2, 0.49 eV (21%) in RPBE. Of 8 differences over 0.3 eV between those cases, r²SCAN+rVV10 had the right sign in 8, and was off by 0.63 eV (39%) on average. Most of the references rest on desorption peaks with an assumed prefactor, and are uncertain by about 15%. The largest misses, on diamond, are each for one mechanism. ", "In 94 random steps of this kind, a second search with two to four times the tries found a path more than 0.1 eV lower, or one with no barrier, in 6, where barriers averaged 1.0 eV. Six slower ones hadn't ended, and neither search can find a mechanism that wasn't among its routes.", "On our structures, mostly of non-metals, VASP's single points repeated 133 of r²SCAN+rVV10's barriers to 0.008 eV on average (1% of their mean size), and 159 reaction energies to 0.012 eV (1%). A finer k-mesh moved such values by under 0.01 eV on average (under 1%), and by 0.17 eV at most.", "Energies are electronic ones, extrapolated to no smearing, with no zero-point, thermal or entropy terms and no spin–orbit coupling. They hold for this slab and coverage, and the slab's size wasn't varied for this case."], "reacting_bonds": {"site_and_mechanism": "the two groups join and leave", "bonds_to_form": ["H145–H146"], "bonds_to_break": ["Si11–H145", "Si12–H146"], "pairs_that_the_search_drew_together": ["Si11–H146"]}, "outcome": "One saddle was found on the path.", "values": [{"quantity": "barrier", "definition": "The energy of the saddle less that of the surface before the step.", "eV": {"r²SCAN+rVV10": 2.46, "HSE06-D3(BJ)": 2.42, "rev-vdW-DF2": 2.26, "RPBE": 2.27}, "agreement": "The slab's 3 methods with dispersion span 0.20 eV, or 8% of r²SCAN+rVV10's value.", "zero_point_term_to_add_eV": {"r²SCAN+rVV10": -0.1}}, {"quantity": "reverse barrier", "definition": "The energy of the saddle less that of the path's end.", "eV": {"r²SCAN+rVV10": 0.52, "HSE06-D3(BJ)": 0.57, "rev-vdW-DF2": 0.68, "RPBE": 0.75}, "agreement": "The slab's 3 methods with dispersion span 0.16 eV, or 31% of r²SCAN+rVV10's value.", "zero_point_term_to_add_eV": {"r²SCAN+rVV10": 0.01}}, {"quantity": "reaction energy", "definition": "The energy of the products apart less that of the surface before the step. It's negative where the step releases energy. The surface after is the lowest of 3 relaxed forms.", "eV": {"r²SCAN+rVV10": 2.0, "HSE06-D3(BJ)": 1.95, "rev-vdW-DF2": 1.66, "RPBE": 1.51}, "agreement": "The slab's 3 methods with dispersion agree on the sign, and span 0.34 eV, or 17% of r²SCAN+rVV10's value. RPBE, without dispersion, has the same sign as r²SCAN+rVV10.", "zero_point_term_to_add_eV": {"r²SCAN+rVV10": -0.16}}, {"quantity": "reaction energy before anything leaves", "definition": "The energy of the path's end less that of the surface before the step.", "eV": {"r²SCAN+rVV10": 1.94, "HSE06-D3(BJ)": 1.85, "rev-vdW-DF2": 1.59, "RPBE": 1.52}, "agreement": "The slab's 3 methods with dispersion agree on the sign, and span 0.35 eV, or 18% of r²SCAN+rVV10's value. RPBE, without dispersion, has the same sign as r²SCAN+rVV10.", "zero_point_term_to_add_eV": {"r²SCAN+rVV10": -0.11}}, {"quantity": "desorption energy of what leaves", "definition": "The energy of the products apart less that of the path's end. It includes the surface's relaxation afterwards, and no barrier to it was searched for.", "eV": {"r²SCAN+rVV10": 0.06, "HSE06-D3(BJ)": 0.09, "rev-vdW-DF2": 0.07, "RPBE": -0.01}, "agreement": "The slab's 3 methods with dispersion agree on the sign, and span 0.03 eV.", "zero_point_term_to_add_eV": {"r²SCAN+rVV10": -0.04}}], "rate_constants": {"about": "log₁₀ of rates in s⁻¹ over one saddle at one site, by harmonic transition-state theory. Each takes its method's energies, and r²SCAN+rVV10's quantum vibrations of the atoms that the zero-point terms cover, with those under 50 cm⁻¹ raised to that. The spread is that of the methods with dispersion. It isn't the whole error, since tunnelling, other paths, anharmonic motion and the other atoms' entropy are left out. None is given where a barrier is too low for the theory, or from a molecule that the method binds by under 3kT. They haven't been checked against measurements, and aren't rates of growth or etching.", "tables": [{"of": "From the surface before the step over the saddle.", "rates": [{"celsius": 300, "log10_per_second": {"r²SCAN+rVV10": -7.5, "HSE06-D3(BJ)": -7.1, "rev-vdW-DF2": -5.8, "RPBE": -5.8}, "spread_in_decades": 1.7}, {"celsius": 400, "log10_per_second": {"r²SCAN+rVV10": -4.4, "HSE06-D3(BJ)": -4.1, "rev-vdW-DF2": -2.9, "RPBE": -2.9}, "spread_in_decades": 1.5}, {"celsius": 500, "log10_per_second": {"r²SCAN+rVV10": -2.1, "HSE06-D3(BJ)": -1.8, "rev-vdW-DF2": -0.8, "RPBE": -0.8}, "spread_in_decades": 1.3}]}]}, "notes": ["HSE06-D3(BJ)'s values are less sure, since the program warned of the surface before the step, the saddle, the path's end and the surface after the step (dispersion reference change)."], "states": {"about": "All of these are r²SCAN+rVV10's, unless a key names another method. An atom's number is its place in the cell, and a bonded neighbour is any atom within about 1.3 times the sum of the covalent radii, which at a saddle can be a mere contact. Energies count from the surface before the step, with any arriving gas far away. An imaginary wavenumber is from DFT's curvature along a direction that the optimiser's model gave, so its size is a lower limit. Stiff vibrations are the harmonic ones above 1300 cm⁻¹, of the atoms around the reacting bonds alone. Bader's charges are left out where their basins were doubtful, and on a slab with covalent bonds between like atoms, where their signs can mislead. Löwdin's are on another scale, and are too positive by the electrons that their orbitals miss, as their mean shows. A slab's gap and edges are those of the whole thin slab at its k-points, surface states and underside included, so they aren't the material's own. Those points omit Γ, so they can overstate even the slab's gap, and serve only to compare states. Where a molecule has no bound empty level, its LUMO is a state of its box. The dipole is the whole cell's, and is positive where its positive end is on top.", "in_order": [{"state": "the surface before the step", "is": "a minimum", "energy_eV": 0.0, "lengths_Å": {"H145–H146": 3.51, "Si11–H145": 1.49, "Si12–H146": 1.49, "Si11–H146": 3.3}, "stiff_vibrations_per_cm": [2159, 2173], "bonded_neighbours_Å": {"Si11": "H145 1.49, Ge23 2.39, Ge27 2.39, Si12 2.39", "Si12": "H146 1.49, Ge28 2.37, Ge24 2.37, Si11 2.39", "H145": "Si11 1.49", "H146": "Si12 1.49"}, "loewdin_charges_e": {"Si11": 0.19, "Si12": 0.22, "H145": -0.04, "H146": -0.04, "mean of all atoms": 0.03}, "gap_eV": {"r²SCAN+rVV10": 0.81, "HSE06-D3(BJ)": 1.19}, "band_edges_from_the_vacuum_eV": {"r²SCAN+rVV10": {"highest_filled": -5.08, "lowest_empty": -4.27}, "HSE06-D3(BJ)": {"highest_filled": -5.21, "lowest_empty": -4.02}}, "dipole_e_Å": -0.11}, {"state": "the path's start", "is": "a minimum", "energy_eV": 0.0, "lengths_Å": {"H145–H146": 3.49, "Si11–H145": 1.49, "Si12–H146": 1.49, "Si11–H146": 3.29}}, {"state": "the saddle", "is": "a saddle", "energy_eV": 2.46, "lengths_Å": {"H145–H146": 1.01, "Si11–H145": 1.65, "Si12–H146": 2.02, "Si11–H146": 1.71}, "angles_deg": {"Si11–H145–H146": 76, "Si12–H146–H145": 151}, "imaginary_wavenumber_per_cm": 946, "stiff_vibrations_per_cm": [1439, 1784], "bonded_neighbours_Å": {"Si11": "H145 1.65, H146 1.71, Ge23 2.38, Ge27 2.38, Si12 2.46", "Si12": "Ge24 2.41, Ge28 2.41, Si11 2.46", "H145": "Si11 1.65", "H146": "Si11 1.71"}, "loewdin_charges_e": {"Si11": 0.27, "Si12": -0.12, "H145": 0.05, "H146": 0.15, "mean of all atoms": 0.03}, "gap_eV": {"r²SCAN+rVV10": 0.82, "HSE06-D3(BJ)": 1.2}, "dipole_e_Å": -0.1}, {"state": "the path's end", "is": "a minimum", "energy_eV": 1.94, "lengths_Å": {"H145–H146": 0.74, "Si11–H145": 3.19, "Si12–H146": 4.08, "Si11–H146": 3.14}, "stiff_vibrations_per_cm": [4376], "bonded_neighbours_Å": {"Si11": "Si12 2.35, Ge23 2.35, Ge27 2.37", "Si12": "Si11 2.35, Ge24 2.41, Ge28 2.42", "H145": "H146 0.74", "H146": "H145 0.74"}, "loewdin_charges_e": {"Si11": 0.28, "Si12": -0.08, "H145": 0.04, "H146": 0.04, "mean of all atoms": 0.03}, "gap_eV": {"r²SCAN+rVV10": 0.79, "HSE06-D3(BJ)": 1.18}, "dipole_e_Å": -0.16}, {"state": "the surface after the step", "is": "a minimum", "bonded_neighbours_Å": {"Si11": "Si12 2.34, Ge23 2.35, Ge27 2.37", "Si12": "Si11 2.34, Ge24 2.41, Ge28 2.42"}, "loewdin_charges_e": {"Si11": 0.27, "Si12": -0.07, "mean of all atoms": 0.03}, "gap_eV": {"r²SCAN+rVV10": 0.79, "HSE06-D3(BJ)": 1.17}, "band_edges_from_the_vacuum_eV": {"r²SCAN+rVV10": {"highest_filled": -5.14, "lowest_empty": -4.35}, "HSE06-D3(BJ)": {"highest_filled": -5.27, "lowest_empty": -4.09}}, "dipole_e_Å": -0.18}, {"state": "the leaving gas", "is": "a molecule of H₂", "lengths_Å": {"H145–H146": 0.74}, "stiff_vibrations_per_cm": [4429], "bonded_neighbours_Å": {"H145": "H146 0.74", "H146": "H145 0.74"}, "loewdin_charges_e": {"H145": 0.04, "H146": 0.04, "mean of all atoms": 0.04}, "homo_lumo_gap_eV": {"r²SCAN+rVV10": 10.91, "HSE06-D3(BJ)": 11.49}}]}, "structures": {"about": "Positions in Å of the reacting groups and the atoms that hold them, with the vacuum along +z. The slab is periodic in its plane, so two bonded atoms may be printed a cell apart. The minima and saddles are r²SCAN+rVV10's.", "the path's start": "Si11 8.37 7.74 15.45; Si12 10.76 7.73 15.48; Ge23 7.81 5.72 14.31; Ge24 11.49 5.83 14.24; Ge27 7.83 9.70 14.21; Ge28 11.43 9.58 14.15; H145 7.86 7.78 16.85; H146 11.35 7.77 16.84", "the saddle": "Si11 8.53 7.72 15.13; Si12 10.92 7.74 15.74; Ge23 7.80 5.62 14.28; Ge24 11.47 5.91 14.28; Ge27 7.82 9.79 14.18; Ge28 11.42 9.51 14.19; H145 8.14 7.78 16.73; H146 9.15 7.78 16.72", "the path's end": "Si11 8.73 7.72 15.00; Si12 10.94 7.74 15.78; Ge23 7.78 5.67 14.33; Ge24 11.50 5.92 14.30; Ge27 7.81 9.75 14.21; Ge28 11.43 9.50 14.20; H145 6.75 7.91 17.49; H146 7.42 7.95 17.83"}, "run_times": ["relaxations with the learned potential PET-MAD and D3(BJ) (146 atoms): 42 s on 8 vCPUs (AMD EPYC).", "r²SCAN+rVV10 relaxation in our DFT code, with the learned potential PET-MAD choosing the steps, 6 runs (144 to 146 atoms): 69 to 235 s each on 16 vCPUs (AMD EPYC, Intel Xeon, Intel Xeon 6975P-C).", "r²SCAN+rVV10 single point in our DFT code, with a search for lower electronic states, 10 runs (144 to 146 atoms): 174 to 663 s each on 16 vCPUs (AMD EPYC, Intel Xeon).", "search for the step's paths with the learned potential PET-MAD and D3(BJ) (146 atoms): 475 s on 16 vCPUs (AMD EPYC).", "r²SCAN+rVV10 search for saddles and their ends in our DFT code, with the learned potential PET-MAD choosing the steps (146 atoms): 5,176 s on 16 vCPUs (Intel Xeon).", "r²SCAN+rVV10 relaxation of a molecule in our DFT code, with the learned potential PET-MAD choosing the steps (2 atoms): 94 s on 8 vCPUs (Intel Xeon).", "r²SCAN+rVV10 single point of a molecule in our DFT code, with a search for lower electronic states (2 atoms): 136 s on 8 vCPUs (Intel Xeon).", "rev-vdW-DF2 single point of a molecule in our DFT code, with a search for lower electronic states (2 atoms): 26 s on 8 vCPUs (Intel Xeon).", "RPBE single point of a molecule in our DFT code, with a search for lower electronic states (2 atoms): 8 s on 8 vCPUs (Intel Xeon).", "HSE06-D3(BJ) single point of a molecule in our DFT code, with a search for lower electronic states (2 atoms): 34 s on 8 vCPUs (Intel Xeon).", "rev-vdW-DF2 single point in our DFT code, with a search for lower electronic states (146 atoms): 307 s on 16 vCPUs (Intel Xeon).", "RPBE single point in our DFT code, with a search for lower electronic states (146 atoms): 112 s on 16 vCPUs (AMD EPYC).", "HSE06-D3(BJ) single point in our DFT code, with a search for lower electronic states (146 atoms): 1,959 s on 16 vCPUs (AMD EPYC).", "rev-vdW-DF2 single points on 3 structures in our DFT code, with a search for lower electronic states (146 atoms): 500 s on 16 vCPUs (Intel Xeon).", "RPBE single points on 3 structures in our DFT code, with a search for lower electronic states (146 atoms): 382 s on 16 vCPUs (AMD EPYC).", "HSE06-D3(BJ) single points on 3 structures in our DFT code, with a search for lower electronic states (146 atoms): 4,151 s on 16 vCPUs (AMD EPYC).", "r²SCAN+rVV10 force constants by finite differences in our DFT code, 4 runs (144 to 146 atoms): 906 to 2,779 s each on 16 vCPUs (AMD EPYC, AMD EPYC 9755).", "r²SCAN+rVV10 force constants by finite differences in our DFT code (2 atoms): 67 s on 8 vCPUs (Intel Xeon)."]}